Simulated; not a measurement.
{"formula": "Ba3BiN", "space_group": "P6_3/mmc", "property": "surface energy and band edges", "of": {"face": "(1 0 -1 1)", "termination": "half a plane of N, with 2 Ba at 0.43 Å beneath it as cut"}, "method": {"name": "r²SCAN+rVV10 on a slab, with HSE06 for the band edges that are marked so", "program": "dft", "known_error": "In our tests on ten faces, ionisation energies were on average 0.4 eV off in HSE06 and 0.8 in r²SCAN, and up to 1.1 and 1.7 too low (MgO), and seven faces' affinities 0.3 and 0.4 eV off on average, and up to 0.9 and 1.2; the surface energy is untested."}, "notes": ["The band edges are the crystal's own, and leave out the face's states in the gap.", "The cut leaves half of one plane on each side, and a face that ends in a whole plane can have very different values.", "The cut breaks 14.0 Ba–Bi (3.81 to 4.05 Å) and 4.2 Ba–N (2.68 Å) bonds per nm², for the two new faces together.", "The slab is bare and stoichiometric. A learned potential (PET-OMat) chose its cut and starting positions, from which r²SCAN+rVV10 relaxed it, with its middle held. A reconstruction may have been missed.", "The remaining notes are on the crystal's structure and ground state.", "Without spin–orbit coupling, the gap in r²SCAN+rVV10 of a compound of Pb, Bi or Po can be far wider than the real one, as it is in PbTe and Bi₂Te₃.", "With spin–orbit coupling a gap in r²SCAN+rVV10 is usually too narrow, so it needn't be nearer the real one than the gap without."], "caution": "Some of these results are doubtful; see the notes after them.", "values": {"surface_energy_J_per_m2": 0.75, "ionisation_energy_eV": 2.44, "electron_affinity_eV": 1.38, "ionisation_energy_hse06_eV": 2.52, "electron_affinity_hse06_eV": 1.11, "gap_at_face_eV": 0.65, "empty_surface_states_below_conduction_bottom_eV": 0.42, "tensile_surface_stress_averaged_over_directions_N_per_m": 0.4, "outer_atoms_move_out_from_slab_middle_A": {"N": 0.07}}, "structure": {"cell": {"a": 7.616, "c": 6.668}, "sites": [["Ba", "6h", 0.8413, 0.6826, 0.25], ["Bi", "2c", "1/3", "2/3", 0.25], ["N", "2a", 0, 0, 0]], "relaxed_in": "r²SCAN+rVV10", "starting_structure": "a calculated one from the Materials Project", "slab": {"atoms": 100, "thickness_A": 23.4, "surface_cell": {"a": 10.12, "b": 14.78, "gamma": 72.7}}}, "ground_state": {"method": "r²SCAN+rVV10", "program": "dft", "energy_above_hull_meV_per_atom": 0, "magnetic_order": "none"}, "notes_on_the_results": {"notes": ["The values leave out spin–orbit coupling, which takes the crystal's gap from 1.06 to 0.74 eV, and can move both band edges.", "Another cut of this face, which the learned potential puts about as low or lower, wasn't calculated to the end or failed a check.", "The remaining notes are on the crystal's structure and ground state.", "Learned potentials relaxed some other structures of this formula and put them higher, and DFT didn't calculate them, so one may still be lower."]}, "run_times": {"this_property": ["The learned potential PET-OMat, first guess at the structure, which DFT may not use (10 atoms): 9 s on 4 vCPUs (AMD EPYC).", "The learned potential PET-OMat, screening and relaxations of candidate slabs, 3 runs (at most 128 atoms): from 34 s (1 face) to 4.7 min (12 faces) on 16 vCPUs (Intel Xeon), summing to 6.5 min.", "r²SCAN+rVV10 relaxation in a fixed cell, 6 runs (cell with vacuum): from 13 s (20 atoms, 9 k-points, 4 steps) to 3.5 min (100 atoms, 6 k-points, 6 steps) on 16 vCPUs (AMD EPYC), summing to 6.8 min.", "r²SCAN+rVV10 single point, 12 runs: from 8 s (20 atoms, 48 k-points) to 3.6 min (50 atoms, 48 k-points, cell with vacuum) on 16 vCPUs (AMD EPYC), summing to 9.5 min.", "r²SCAN+rVV10 single point, 4 runs: from 12 s (10 atoms, 135 k-points) to 23 s (20 atoms, 9 k-points, cell with vacuum) on 4 vCPUs (AMD EPYC), summing to 69 s.", "r²SCAN+rVV10 single point with band energies, 3 runs (cell with vacuum): from 38 s (30 atoms, 20 k-points, bands at 16 k-points) to 4.0 min (100 atoms, 6 k-points, bands at 14 k-points) on 16 vCPUs (AMD EPYC), summing to 5.9 min.", "r²SCAN+rVV10 single point with band energies, 2 runs (10 atoms, bands at 1 k-point): 8 s (3×3×3 k-mesh) and 10 s (4×4×4 k-mesh) on 4 vCPUs (AMD EPYC).", "HSE06 single point with band energies (10 atoms, 4×4×4 k-mesh, bands at 1 k-point): 26 s on 16 vCPUs (AMD EPYC).", "HSE06 single point, 2 runs (cell with vacuum): 5.2 min (20 atoms, 9 k-points) and 25 min (30 atoms, 6 k-points) on 16 vCPUs (AMD EPYC).", "HSE06 single point (60 atoms, 4 k-points, cell with vacuum): 36 min on 32 vCPUs (AMD EPYC).", "Together these used 35 vCPU-hours.", "These runs were for 4 cuts of its faces together."]}}